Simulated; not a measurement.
{"property": "hyperfine couplings of a paramagnetic defect, as ESR and ENDOR would see them", "host": "wurtzite GaN", "formula": "GaN", "defect": "Au on a site of Ga", "symbol": "Au_Ga", "charge": -1, "spin_S": "1/2", "method": "Every coupling is calculated by DFT, and not measured, in the plane-wave PAW program VASP 6.6.1 (a patched build), with the tensors as in Szász, Hornos, Marsman and Gali (Phys. Rev. B 88, 075202). Each is under its method's name: the screened hybrid HSE06; DD-PBE0, an unscreened hybrid with a share of 1/ε∞ = 0.184 of exact exchange (with ε∞ from r²SCAN in our DFT code); the meta-GGA r²SCAN; or the GGA PBEsol. With less exact exchange a trapped carrier tends to spread further. The cell has 156 sites, on r²SCAN's lattice from our DFT code, with the Γ point alone, a cutoff of 405 eV and the PAW files Au, Ga_d_GW and N. The starting structure and the spin came from an earlier search over sites, shapes and spins, in r²SCAN and HSE06 in our DFT code. HSE06 relaxed it at that spin, aiming at forces under 0.05 eV/Å. Each method was then made self-consistent at that one structure and spin, from HSE06's orbitals. To show the one k-point's error, which is probably smaller in the hybrids, PBEsol was also run on a 2×2×2 Monkhorst–Pack mesh. The contact term includes VASP's perturbative term for the core's polarisation at Au and N, which VASP finds with a GGA's potential in every method. It leaves out the frozen core's polarisation at Ga. No quadrupole coupling is given for Au, as the field gradient there depends too much on the PAW file or on spin–orbit coupling. The calculation is scalar-relativistic, with no spin–orbit coupling, and so has no g shift and no orbital term. It has no vibrations either. Nuclear spins, moments and abundances are from EasySpin's table, after Stone (IAEA INDC(NDS)-0658 and 0650).", "lab_check": "For transition-metal guests' own nuclei, the method missed its check against 28 measured couplings: HSE06's median error in a coupling's size was 39%, with 8 within 30%. DD-PBE0's was 39%, r²SCAN's 51% and PBEsol's 48%. Even the 16 d³ and d⁵ ions of V to Fe, which have little orbital moment, were all too small in size in HSE06, by 30 to 57%. The 5 d⁷ and d⁸ ions of Co, Ni and Cu, whose orbital term is left out, were all too large, by 15 to 216%. For nuclei other than transition-metal guests' own, the method passed its check against 73 measured couplings of 45 centres: HSE06's median error in a coupling's size was 7%, with 65 within 30%. DD-PBE0's was 7%, r²SCAN's 10% and PBEsol's 19%. HSE06's median error in 16 measured quadrupole couplings' sizes was 8%, and 58 of 71 centres had the point group of their source's model. Signs weren't checked, and many of the measured values were read from abstracts or from others' tables. Another 8 measured centres have no finished calculation.", "known_error": "In tests in HSE06 on a few centres, the largest coupling of the atom with the most spin changed by up to 7% in a cell twice as large (5 centres, in SiC, AlN, Si₃N₄ and HfO₂), by up to 3% with a higher cutoff and finer grids (9 centres), and by under 1% when relaxed further (10). In the first two of those tests, weaker couplings changed by up to 11% and 6%. All of those were at the Γ point. For five more centres in smaller cells of InGaZnO₄, In₂O₃ and ZnO, three of them at a mean-value point, the higher cutoff and finer grids changed none by over 4%. In narrower gaps the spin reaches further, and the errors are larger: for Se⁺ in Si, in PBEsol, 512 sites on a mesh changed the nearest Si's coupling by about 20%, and a weaker one by over a factor of two. Each PAW file was tested on a few small radicals or free ions, against all-electron X2C in PySCF in the same functional, with the coupling's operator by our own code. Each isotope below has VASP's error in a for the worst test with s-like spin, and for the worst with pure p or d spin, whose a comes from polarisation alone, where there was such a test. Those errors are percentages of the all-electron HSE06 value, and a positive one lies on the side away from zero. With p or d spin, much of r²SCAN's and PBEsol's difference from HSE06 in a is this error in the core's treatment, so b and the atoms' spins compare the functionals more fairly. The field gradients weren't tested in that way. Quadrupole couplings of B, Zn, Ga, Ge and In may be somewhat off. Searching 47 defects again, with three times the random moves, found a state that was over 0.1 eV lower at 5 of their 154 stable charges (3%), all in oxides.", "definitions": "Couplings are for H = S·A·I, with the state's whole spin S, and include the sign of the isotope's magnetic moment. The isotropic part a is the contact term. The axial part b is half of the dipolar principal value of largest size, so an axial tensor has a + 2b along its axis and a − b across it. At g = 2, 28.0 MHz splits a line by 1 mT. Vzz is the electric field gradient's principal value of largest size, and η is |Vxx − Vyy|/|Vzz|. In the methods other than HSE06, b and Vzz are from the principal values whose axes lie nearest to HSE06's. An atom's spin is the net spin, in electrons, of all the space that is nearer to it than to any other atom, so a vacancy's is shared among its neighbours. The parts by angular momentum are those within its PAW sphere, which misses much of a diffuse orbital and can take in some of a neighbour's. Places are in Å from the defect's middle. They and the axes are in the Cartesian frame of the primitive cell below. A small v is a vacancy.", "notes": ["Spin lies in the d shell of Au. Except in high-spin d⁵ and octahedral d³, the missing orbital term can change its couplings by up to a factor of three, or even their sign."], "structure_in_HSE06": {"in_words": "One Au lies on a 4-fold site of Ga, with 4 N at 2.15 to 2.22 Å.", "atoms_as_element_x_y_z_spin": ["Au 0.00 0.00 0.00 0.42", "N 0.00 0.00 2.15 0.32", "N 0.00 2.11 -0.69 0.06", "N 1.82 -1.06 -0.69 0.06", "N -1.83 -1.05 -0.69 0.06"]}, "spin_on_all_atoms_by_element": {"HSE06": {"Au": 0.42, "Ga": 0.01, "N": 0.57}, "DD-PBE0": {"Au": 0.41, "Ga": 0.02, "N": 0.57}, "r²SCAN": {"Au": 0.39, "Ga": 0.01, "N": 0.59}, "PBEsol": {"Au": 0.37, "Ga": 0.04, "N": 0.59}, "PBEsol on the mesh": {"Au": 0.37, "Ga": 0.04, "N": 0.59}}, "isotopes": {"¹⁹⁷Au": {"I": "3/2", "γ/2π_MHz/T": 0.741, "Q_barn": 0.547, "natural_abundance_percent": 100.0, "tests_on_radicals": {"with pure d spin": {"all_electron_a_in_HSE06_MHz": -179, "VASP's_error_percent": {"HSE06": -9, "PBEsol": 14}}, "with s-like spin": {"all_electron_a_in_HSE06_MHz": 2786, "VASP's_error_percent": {"HSE06": 5, "r²SCAN": 8, "PBEsol": 12}}, "VASP's_error_in_b_in_HSE06_percent": 25}}, "¹⁴N": {"I": "1", "γ/2π_MHz/T": 3.078, "Q_barn": 0.02044, "natural_abundance_percent": 99.632, "tests_on_radicals": {"with s-like spin": {"all_electron_a_in_HSE06_MHz": 127, "VASP's_error_percent": {"HSE06": 2, "r²SCAN": 13, "PBEsol": 5}}, "with pure p spin": {"all_electron_a_in_HSE06_MHz": 26.2, "VASP's_error_percent": {"HSE06": 6, "r²SCAN": 67, "PBEsol": 22}}, "VASP's_error_in_b_in_HSE06_percent": 3}}, "⁶⁹Ga": {"I": "3/2", "γ/2π_MHz/T": 10.248, "Q_barn": 0.171, "natural_abundance_percent": 60.108, "tests_on_radicals": {"with s-like spin": {"all_electron_a_in_HSE06_MHz": 1783, "VASP's_error_percent": {"HSE06": -1, "r²SCAN": -3, "PBEsol": 0}}, "with pure p spin": {"all_electron_a_in_HSE06_MHz": -310, "VASP's_error_percent": {"HSE06": 22, "r²SCAN": 31, "PBEsol": 5}}, "VASP's_error_in_b_in_HSE06_percent": -2}}}, "about_the_shells": "No symmetry was imposed on the runs. The approximate point group has those of the crystal's operations that keep the nearby atoms within 0.07 Å (0.2 Å in a flexible network, if its bonds match), and the main spins and their couplings within 15%, in HSE06 or on a mesh if one was run. Spins and tensors are averaged over it, since the supercell and its k-point often have less symmetry than the defect. Where they split like nuclei by more than that, the group found is too low. A shell is the nuclei of one element that lie about as far from the defect's middle and whose principal values match within about 5% of the largest, by symmetry or by chance. Its values are their mean, and its place, neighbours and axis are those of one of them. Only the defect's own atoms, those with the most spin and the most strongly coupled are given, and none that lies nearly as close to the defect's image in the next cell. The values are for one frozen structure, whose spin can be gathered on fewer atoms than ESR finds. A real centre that hops or tunnels between like distortions shows their average, and one on another of the host's sites may differ.", "approximate_point_group": "C3v", "shells": [{"nucleus": "¹⁹⁷Au", "count": 1, "role": "the defect's own and the one with the most spin in HSE06", "place_Å": "0.00 0.00 0.00", "neighbours": "4 N at 2.15 to 2.22 Å", "spin_on_each_atom": {"HSE06": 0.417, "DD-PBE0": 0.408, "r²SCAN": 0.392, "PBEsol": 0.37, "PBEsol on the mesh": 0.372}, "spin_in_its_sphere_in_HSE06": {"s": -0.009, "p": 0.041, "d": 0.359}, "isotropic_a_MHz": {"HSE06": -116, "DD-PBE0": -105, "r²SCAN": -91.3, "PBEsol": -57.0, "PBEsol on the mesh": -58.5}, "core's_part_of_a_in_HSE06_MHz": -61.0, "axial_b_MHz": {"HSE06": 26.6, "DD-PBE0": 26.2, "r²SCAN": 24.9, "PBEsol": 23.9, "PBEsol on the mesh": 23.6}, "principal_values_in_HSE06_MHz": [-143, -143, -63.1], "axis_of_b_in_HSE06": "0.00 0.00 1.00"}, {"nucleus": "¹⁴N", "count": 1, "place_Å": "0.00 0.00 2.15", "from_the_nearest_atom_with_the_most_spin_Å": 2.15, "neighbours": "3 Ga at 1.92 Å and 1 Au at 2.15 Å", "spin_on_each_atom": {"HSE06": 0.316, "DD-PBE0": 0.311, "r²SCAN": 0.309, "PBEsol": 0.286, "PBEsol on the mesh": 0.286}, "spin_in_its_sphere_in_HSE06": {"s": 0.015, "p": 0.216}, "isotropic_a_MHz": {"HSE06": 33.2, "DD-PBE0": 31.1, "r²SCAN": 40.6, "PBEsol": 25.7, "PBEsol on the mesh": 25.4}, "core's_part_of_a_in_HSE06_MHz": -16.1, "axial_b_MHz": {"HSE06": 15.9, "DD-PBE0": 15.6, "r²SCAN": 15.6, "PBEsol": 13.9, "PBEsol on the mesh": 13.9}, "principal_values_in_HSE06_MHz": [65.1, 17.3, 17.3], "axis_of_b_in_HSE06": "0.00 0.00 1.00", "quadrupole_coupling_eQVzz/h_MHz": {"HSE06": 2.12, "DD-PBE0": 2.07, "r²SCAN": 1.99, "PBEsol": 1.88, "PBEsol on the mesh": 1.86}, "η_in_HSE06": 0.0}, {"nucleus": "⁶⁹Ga", "count": 3, "place_Å": "1.61 -0.93 2.61", "from_the_nearest_atom_with_the_most_spin_Å": 3.21, "neighbours": "4 N at 1.92 to 1.96 Å", "spin_on_each_atom": {"HSE06": 0.0, "DD-PBE0": 0.0, "r²SCAN": -0.001, "PBEsol": 0.002, "PBEsol on the mesh": 0.002}, "spin_in_its_sphere_in_HSE06": {"s": -0.002, "p": -0.004, "d": 0.004}, "isotropic_a_MHz": {"HSE06": -45.6, "DD-PBE0": -42.9, "r²SCAN": -49.3, "PBEsol": -36.7, "PBEsol on the mesh": -36.6}, "axial_b_MHz": {"HSE06": 1.0, "DD-PBE0": 1.0, "r²SCAN": 1.12, "PBEsol": 1.09, "PBEsol on the mesh": 1.06}, "principal_values_in_HSE06_MHz": [-46.9, -46.3, -43.6], "axis_of_b_in_HSE06": "-0.43 0.25 0.87", "quadrupole_coupling_eQVzz/h_MHz": {"HSE06": 8.7, "DD-PBE0": 8.65, "r²SCAN": 8.69, "PBEsol": 8.45, "PBEsol on the mesh": 8.47}, "η_in_HSE06": 0.84}, {"nucleus": "⁶⁹Ga", "count": 1, "place_Å": "0.00 0.00 -5.15", "from_the_nearest_atom_with_the_most_spin_Å": 5.15, "neighbours": "4 N at 1.95 to 1.96 Å", "spin_on_each_atom": {"HSE06": 0.004, "DD-PBE0": 0.004, "r²SCAN": 0.004, "PBEsol": 0.004, "PBEsol on the mesh": 0.004}, "spin_in_its_sphere_in_HSE06": {"s": 0.001, "p": 0.002}, "isotropic_a_MHz": {"PBEsol": 28.1, "PBEsol on the mesh": 21.0}, "axial_b_MHz": {"HSE06": 1.69, "DD-PBE0": 1.73, "r²SCAN": 1.86, "PBEsol": 1.83, "PBEsol on the mesh": 1.93}, "principal_values_in_HSE06_MHz": [23.3, 18.3, 18.3], "axis_of_b_in_HSE06": "0.00 0.00 1.00", "quadrupole_coupling_eQVzz/h_MHz": {"HSE06": 0.43, "DD-PBE0": 0.4, "r²SCAN": 0.46, "PBEsol": 0.23, "PBEsol on the mesh": 0.45}}, {"nucleus": "¹⁴N", "count": 1, "place_Å": "0.00 0.00 -3.20", "from_the_nearest_atom_with_the_most_spin_Å": 3.2, "neighbours": "4 Ga at 1.96 Å", "spin_on_each_atom": {"HSE06": 0.02, "DD-PBE0": 0.02, "r²SCAN": 0.02, "PBEsol": 0.02, "PBEsol on the mesh": 0.021}, "spin_in_its_sphere_in_HSE06": {"s": 0.003, "p": 0.009}, "isotropic_a_MHz": {"HSE06": 8.47, "DD-PBE0": 8.72, "r²SCAN": 9.72, "PBEsol": 9.92, "PBEsol on the mesh": 8.95}, "core's_part_of_a_in_HSE06_MHz": -0.53, "axial_b_MHz": {"HSE06": 0.76, "DD-PBE0": 0.76, "r²SCAN": 0.79, "PBEsol": 0.72, "PBEsol on the mesh": 0.79}, "principal_values_in_HSE06_MHz": [10.0, 7.71, 7.71], "axis_of_b_in_HSE06": "0.00 0.00 1.00", "quadrupole_coupling_eQVzz/h_MHz": {"HSE06": 0.11, "DD-PBE0": 0.11, "r²SCAN": 0.1, "PBEsol": 0.09, "PBEsol on the mesh": 0.09}, "η_in_HSE06": 0.0}, {"nucleus": "¹⁴N", "count": 3, "place_Å": "1.82 -1.06 -0.69", "from_the_nearest_atom_with_the_most_spin_Å": 2.22, "neighbours": "3 Ga at 1.88 to 1.90 Å and 1 Au at 2.22 Å", "spin_on_each_atom": {"HSE06": 0.058, "DD-PBE0": 0.059, "r²SCAN": 0.062, "PBEsol": 0.062, "PBEsol on the mesh": 0.062}, "spin_in_its_sphere_in_HSE06": {"s": 0.002, "p": 0.039}, "isotropic_a_MHz": {"HSE06": 3.41, "DD-PBE0": 3.05, "r²SCAN": 4.83, "PBEsol": 2.18, "PBEsol on the mesh": 2.35}, "core's_part_of_a_in_HSE06_MHz": -2.93, "axial_b_MHz": {"HSE06": 3.17, "DD-PBE0": 3.17, "r²SCAN": 3.29, "PBEsol": 3.1, "PBEsol on the mesh": 3.01}, "principal_values_in_HSE06_MHz": [9.74, 0.25, 0.23], "axis_of_b_in_HSE06": "-0.50 0.29 0.82", "quadrupole_coupling_eQVzz/h_MHz": {"HSE06": 0.59, "DD-PBE0": 0.59, "r²SCAN": 0.6, "PBEsol": 0.59, "PBEsol on the mesh": 0.55}, "η_in_HSE06": 0.53}, {"nucleus": "⁶⁹Ga", "count": 1, "place_Å": "-0.01 -0.01 5.19", "from_the_nearest_atom_with_the_most_spin_Å": 5.19, "neighbours": "4 N at 1.95 to 1.96 Å", "spin_on_each_atom": {"HSE06": 0.001, "DD-PBE0": 0.001, "r²SCAN": 0.0, "PBEsol": 0.001, "PBEsol on the mesh": 0.001}, "spin_in_its_sphere_in_HSE06": {"p": -0.001}, "isotropic_a_MHz": {"HSE06": -5.42, "DD-PBE0": -5.3, "r²SCAN": -5.93, "PBEsol": -5.69, "PBEsol on the mesh": -6.22}, "axial_b_MHz": {"HSE06": 0.27, "DD-PBE0": 0.27, "r²SCAN": 0.24, "PBEsol": 0.34, "PBEsol on the mesh": 0.34}, "principal_values_in_HSE06_MHz": [-5.69, -5.69, -4.89], "axis_of_b_in_HSE06": "0.00 0.00 1.00", "quadrupole_coupling_eQVzz/h_MHz": {"HSE06": 4.67, "DD-PBE0": 4.61, "r²SCAN": 4.62, "PBEsol": 4.31, "PBEsol on the mesh": 4.42}, "η_in_HSE06": 0.0}, {"nucleus": "⁶⁹Ga", "count": 6, "place_Å": "3.21 -0.01 0.01", "from_the_nearest_atom_with_the_most_spin_Å": 3.21, "neighbours": "4 N at 1.88 to 1.96 Å", "spin_on_each_atom": {"HSE06": -0.001, "DD-PBE0": -0.001, "r²SCAN": -0.001, "PBEsol": 0.0, "PBEsol on the mesh": 0.0}, "spin_in_its_sphere_in_HSE06": {"p": -0.001}, "isotropic_a_MHz": {"HSE06": -4.67, "DD-PBE0": -4.45, "r²SCAN": -5.72, "PBEsol": -4.62, "PBEsol on the mesh": -4.99}, "axial_b_MHz": {"HSE06": 0.36, "DD-PBE0": 0.36, "r²SCAN": 0.36, "PBEsol": 0.35, "PBEsol on the mesh": 0.41}, "principal_values_in_HSE06_MHz": [-5.17, -4.89, -3.95], "axis_of_b_in_HSE06": "0.85 0.31 -0.44", "quadrupole_coupling_eQVzz/h_MHz": {"HSE06": -17.3, "DD-PBE0": -17.2, "r²SCAN": -16.9, "PBEsol": -16.6, "PBEsol on the mesh": -16.5}, "η_in_HSE06": 0.13}], "agreement_between_methods": {"about": "Each is against HSE06. The overlap is 1 − Σ|s − s′|/Σ(|s| + |s′|) over all atoms, and is 1 where their spins are the same. The counts and the mean are over the shells above that have a principal value of 5 MHz or more in HSE06, and the mean is of the changes' sizes, in the principal value whose axis lies nearest to that of HSE06's largest.", "DD-PBE0": {"overlap_of_the_atoms'_spins": 0.99, "shells_with_the_same_sign_of_a": "8 of 8", "same_strongest_shell": true, "mean_change_in_the_largest_principal_value_percent": 5}, "r²SCAN": {"overlap_of_the_atoms'_spins": 0.97, "shells_with_the_same_sign_of_a": "8 of 8", "same_strongest_shell": true, "mean_change_in_the_largest_principal_value_percent": 16}, "PBEsol": {"overlap_of_the_atoms'_spins": 0.92, "shells_with_the_same_sign_of_a": "8 of 8", "same_strongest_shell": true, "mean_change_in_the_largest_principal_value_percent": 18}}, "host_crystal": {"space_group": "P6_3mc", "primitive_cell_Å": ["3.1839 0.0000 0.0000", "-1.5920 2.7574 0.0000", "0.0000 0.0000 5.1846"], "supercell_matrix": [[3, -1, 1], [-2, -3, 2], [1, -2, -2]], "nearest_image_Å": 12.6}, "run_times": ["a rough start in PBEsol or PBEsol+U, an HSE06 relaxation, and the couplings in HSE06 and then in the three other methods, and in PBEsol on a mesh, in VASP (156 atoms): 4,359 s on 32 vCPUs (Intel Xeon)."]}